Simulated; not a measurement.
{"formula": "USnCl6", "space_group": "P-31c", "property": "orbital make-up of the electronic states", "method": {"name": "r²SCAN+U (U = 1 eV on uranium), with Löwdin's projections of the states", "program": "dft", "known_error": "We haven't tested it with a U on an f shell, and without a U another choice of orbitals often changes a share by 10 to 60% of itself, and typically moves a centre by 0.1 eV, or by 0.3 for an early metal's d and 0.7 for a metal's p."}, "notes": ["The DFT code projects the states on free atoms' orbitals, made orthogonal by Löwdin's method, and our own script averages over energy, so counts and shares are approximate.", "A shell's centre is the mean energy of the middle 80% of its filled states, over all its element's atoms, and its marks are the means around their 10% and 90% points. Its count includes its share of the bonds, so a formally empty shell has one too.", "Energies are from the valence-band top, and states are counted down to −12 eV, or −17 for U 6d, Sn 5s, Sn 5p and Cl 3p. A shell may have gaps between its marks, so its centre is a mean and needn't be a level. Weight in a distant band can pull a mark far out, and the centre too.", "The U lowers the filled states of the shell that it acts on and raises the empty ones, so these figures depend on its size.", "In reality the 5f states of U are much changed by spin–orbit coupling and by correlation, which are left out, so their figures are only a rough guide.", "The shares of the highest filled and the lowest empty state are means over any states that are degenerate with them. Those within 0.3 eV can differ, since a flatter band nearby can outweigh that state.", "The rest of the states lies in shells that aren't named, such as most elements' outer s, or in no orbital, as between the atoms. Most metals' empty p shells aren't projected on, so their neighbours' counts and shares take in part of that weight.", "The d shell of U is wide enough to take in part of the neighbours' states, so its weight in the filled states can be too high.", "These states are calculated without spin–orbit coupling, which would split Sn 5p.", "The remaining notes are on the crystal's structure and ground state.", "The ground state's moments on uranium are the spins alone, without the orbital moments that spin–orbit coupling brings. The real moments on uranium, and their order, may be quite different, or they may vanish.", "In our tests on UO₂, CeO₂ and CeF₃, the gap in r²SCAN+U was about 1 to 3 eV too narrow (against the measured gaps in Chen and Kaltsoyannis, J. Phys. Chem. C 126, 11426, 2022; Lukens et al., Chemical Science, 2023; and Itoh et al., Journal of Luminescence, 2009).", "With spin–orbit coupling a gap in r²SCAN+U is usually too narrow, so it needn't be nearer the real one than the gap without.", "r²SCAN+U can choose the wrong magnetic order, or give one to a crystal that really has none."], "caution": "The crystal's structure or ground state is in some doubt; see the notes after the results.", "structure": {"cell": {"a": 6.685, "c": 12.716}, "sites": [["U", "2c", "1/3", "2/3", 0.25], ["Sn", "2b", 0, 0, 0], ["Cl", "12i", 0.0081, 0.351, 0.1285]], "relaxed_in": "r²SCAN+U (U = 1 eV on uranium)", "starting_structure": "a calculated one, made by putting other elements into a structure from the Materials Project or the Crystallography Open Database and relaxing it with the learned potential PET-OMat"}, "values": {"filled_shells": {"U 6d": {"electrons_per_atom": 2.1, "centre_eV": null, "lower_mark_eV": null, "upper_mark_eV": -2.5}, "U 5f": {"electrons_per_atom": 2.7, "centre_eV": -1.12, "lower_mark_eV": -2.8, "upper_mark_eV": -0.3}, "Sn 5s": {"electrons_per_atom": 1.9, "centre_eV": -4.89, "lower_mark_eV": -7.4, "upper_mark_eV": -0.7}, "Sn 5p": {"electrons_per_atom": 1.2, "centre_eV": null, "lower_mark_eV": null, "upper_mark_eV": -2.8}, "Cl 3p": {"electrons_per_atom": 5.3, "centre_eV": -2.79, "lower_mark_eV": -4.1, "upper_mark_eV": -1.8}}, "shares_within_0.3_eV_of_the_valence_band_top_percent": {"U 5f": 52, "Cl 3p": 33, "Sn 5s": 12, "U 6d": 1, "the rest": 2}, "shares_within_0.3_eV_of_the_conduction_band_bottom_percent": {"U 5f": 85, "Cl 3p": 10, "Sn 5p": 2, "the rest": 2}, "shares_of_the_highest_filled_state_percent": {"Cl 3p": 45, "U 5f": 34, "Sn 5s": 20, "the rest": 1}, "shares_of_the_lowest_empty_state_percent": {"U 5f": 86, "Cl 3p": 7, "Sn 5p": 4, "the rest": 3}, "other_spins_edge_below_the_valence_band_top_eV": 0.35, "other_spins_edge_above_the_conduction_band_bottom_eV": 1.01, "top_and_bottom_have_opposite_spins": false}, "ground_state": {"method": "r²SCAN+U", "program": "dft", "energy_above_hull_meV_per_atom": 27, "magnetic_order": "ferromagnetic", "kind_of_order_is_decided_in_this_method": false}, "notes_on_the_results": {"notes": ["Part of U 6d lies far down, among the s bands, which pull its lower mark down to −15.1 eV, and can pull its centre too, which comes out at −5.60 eV, so neither is given as a value.", "Part of Sn 5p lies far down, among the s bands, which pull its lower mark down to −14.8 eV, and can pull its centre too, which comes out at −5.32 eV, so neither is given as a value.", "The remaining notes are on the crystal's structure and ground state.", "The magnetic order is undecided, since the lowest states are too close to rank with confidence.", "The gap depends on the order: in r²SCAN+U and on the same k-points, another state, with opposed spins and no net moment, has a gap that is 0.16 eV wider.", "The electrons with a U may settle in several states, and this is the lowest that a search found in this cell."]}, "run_times": {"this_property": ["r²SCAN+U single point with density of states (16 atoms, 75 k-points, 500-point k-mesh for the density of states, spin-polarised): 82 s on 16 vCPUs (Intel Xeon)."]}}